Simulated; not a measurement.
{"formula": "Ba2Pt4CuGa3", "space_group": "P-4m2", "property": "electric field gradients and quadrupole couplings", "method": {"name": "r²SCAN", "program": "dft", "known_error": "These runs use's own PAW data, which differ from the ground state's."}, "notes": ["The gradients are for atoms at rest. Vzz is the tensor's principal value of largest size. A coupling is the size of eQVzz/h, for the isotope's tabulated quadrupole moment Q (Stone, IAEA, INDC(NDS)-0833, 2021). A site's number counts its element's sites in the structure's order.", "Spin–orbit coupling is left out, which can move the gradients at and beside Pt. In our tests it moved some heavy elements' by next to nothing, and Bi's in Bi₂Se₃ by over half."], "caution": "Some of these results are doubtful; see the notes after them.", "values": {"sites": {"Ba": {"Vzz_1e21_V_per_m2": -1.0, "asymmetry": 0.89, "isotope": "137Ba", "quadrupole_coupling_size_MHz": 5.71, "highest_NQR_line_MHz": 3.2}, "Pt1": {"Vzz_1e21_V_per_m2": 18.4, "asymmetry": 0.0, "Vzz_axis": "along c"}, "Pt2": {"Vzz_1e21_V_per_m2": 22.8, "asymmetry": 0.0, "Vzz_axis": "along c"}, "Pt3": {"Vzz_1e21_V_per_m2": -17.1, "asymmetry": 0.22, "Vzz_axis": "along c (towards a neighbouring Ga)"}, "Cu": {"Vzz_1e21_V_per_m2": 0.73, "asymmetry": 0.0, "isotope": "63Cu", "quadrupole_coupling_size_MHz": 3.88, "highest_NQR_line_MHz": 1.94}, "Ga1": {"Vzz_1e21_V_per_m2": 0.55, "asymmetry": 0.0, "isotope": "69Ga", "quadrupole_coupling_size_MHz": 2.29, "highest_NQR_line_MHz": 1.14}, "Ga2": {"Vzz_1e21_V_per_m2": -3.76, "asymmetry": 0.18, "isotope": "69Ga", "quadrupole_coupling_size_MHz": 15.5, "highest_NQR_line_MHz": 7.81}}}, "structure": {"cell": {"a": 4.467, "c": 10.322}, "sites": [["Ba", "2g", 0, 0.5, 0.2528], ["Pt", "1a", 0, 0, 0], ["Pt", "1b", 0.5, 0.5, 0], ["Pt", "2g", 0, 0.5, 0.6283], ["Cu", "1c", 0.5, 0.5, 0.5], ["Ga", "1d", 0, 0, 0.5], ["Ga", "2g", 0, 0.5, 0.88]], "relaxed_in": "r²SCAN", "starting_structure": "a calculated one from the Alexandria database"}, "ground_state": {"method": "r²SCAN", "program": "dft", "energy_above_hull_meV_per_atom": 57, "magnetic_order": "none"}, "notes_on_the_results": {"notes": ["By Löwdin's projections in the DFT code, Pt1's d orbitals hold 9.05 electrons, and dxy + dx²−y² − (dxz + dyz)/2 − dz² is −0.09, with z along the axis of Vzz; Pt2's d orbitals hold 9.06 electrons, and dxy + dx²−y² − (dxz + dyz)/2 − dz² is −0.10, with z along the axis of Vzz; Pt3's d orbitals hold 9.13 electrons, and dxy + dx²−y² − (dxz + dyz)/2 − dz² is +0.04, with z along the axis of Vzz. These counts move charge from anions to cations, so they compare only between sites with like neighbours, and to about 0.03 electron. A positive imbalance makes Vzz more positive, but uneven p orbitals, which aren't counted, often outweigh it.", "The gradient at Pt1, Pt2 and Pt3 is what is left of large parts that cancel.", "At Ba, Cu, Ga1 and Ga2, a coarser mesh of k-points may change the gradient by up to a quarter, or by 0.04 × 10²¹ V/m² where it is small.", "We haven't compared a gradient at Pt1, Pt2 and Pt3 with measurement, so the known error doesn't cover it.", "Where the asymmetry is near 1, Vzz's sign and axis say little."]}, "run_times": {"this_property": ["r²SCAN single point with electric field gradients (10 atoms, 1,960 k-points): 2.1 min on 4 vCPUs (Intel Xeon).", "r²SCAN single point with electric field gradients on a coarser k-mesh as a check (10 atoms, 968 k-points): 1.8 min on 4 vCPUs (Intel Xeon).", "r²SCAN single point (10 atoms, 432 k-points): 1.7 min on 4 vCPUs (Intel Xeon).", "Together these used 22 vCPU-minutes."]}}